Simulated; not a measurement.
{"formula": "Tl3AsSe3", "space_group": "R3m", "property": "the elastic constants, and the bulk, shear and Young's moduli", "method": {"name": "small strains, starting from the crystal as relaxed in rev-vdW-DF2", "program": "VASP 6.6.1", "run_in": "rev-vdW-DF2", "as_run": ["VASP strained the relaxed crystal, in rev-vdW-DF2."], "in_general": "The cell is strained slightly along each independent direction, its atoms are relaxed, and the elastic constants are read from the stresses, in the ground state's own method and magnetic order. The moduli are Hill's means for a dense polycrystal at 0 K. They say how a perfect crystal gives at first, and nothing of when it yields or breaks. Our DFT code, VASP or ABINIT gives the forces and stresses, and our own scripts fit the constants to them. Outside our DFT code they also relax the atoms, and they correct VASP's stress for its cutoff."}, "notes": ["VASP strained the relaxed crystal, in rev-vdW-DF2."], "values": {"bulk_modulus_in_GPa": 22, "shear_modulus_in_GPa": 7, "Young's_modulus_in_GPa": 18}, "structure": {"cell": {"a": 9.971, "c": 7.139}, "sites": [["Tl", "9b", 0.1291, 0.8709, 0], ["As", "3a", 0, 0, 0.5942], ["Se", "9b", 0.1263, 0.8737, 0.444]], "relaxed_in": "rev-vdW-DF2", "starting_structure": "a calculated one from the Materials Project"}, "notes_on_the_results": {"notes": ["Elastic constants in GPa (atoms relaxed under strains of about 1%, x along a and y in the plane of a and b): C₁₁ = 29.6, C₁₂ = 16.4, C₁₃ = 18.5, C₃₃ = 30.9, C₄₄ = 7.4, C₁₄ = 0.8.", "A polycrystal, by Hill's mean: bulk modulus 21.9 GPa, shear modulus 6.7 GPa, Young's modulus 18.1 GPa, Poisson's ratio 0.36."]}, "run_times": {"this_calculation": ["The learned potential PET-OMat, finite-difference Hessian to precondition DFT's relaxation, 5 runs (7 atoms): 9 to 10 s each on 4 vCPUs (AMD EPYC), summing to 46 s.", "VASP, rev-vdW-DF2 relaxation in a fixed cell for the elastic constants, 5 runs (7 atoms, 7×7×7 k-mesh): from 3.2 min (2 steps) to 12 min (5 steps) on 16 vCPUs, summing to 36 min.", "VASP, rev-vdW-DF2 single point for the elastic constants (7 atoms, 7×7×7 k-mesh): 75 s on 16 vCPUs (Intel Xeon).", "Together these used 9.9 vCPU-hours."]}}